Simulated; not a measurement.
{"formula": "Li4Ba3Sn8", "space_group": "C2/m", "property": "orbital make-up of the electronic states", "method": {"name": "r²SCAN, with Löwdin's projections of the states", "program": "our DFT code", "known_error": "In our tests on 61 crystals, our DFT code and VASP agreed within 0.05 eV on a centre and 1 point on a share nine times in ten, but another choice of orbitals often changes a share by 10 to 60% of itself, and typically moves a centre by 0.1 eV, or by 0.3 for an early metal's d and 0.7 for a metal's p."}, "notes": ["Our DFT code projects the states on free atoms' orbitals, made orthogonal by Löwdin's method, and our own script averages over energy, so counts and shares are approximate.", "A shell's centre is the mean energy of the middle 80% of its filled states, over all its element's atoms, and its marks are the means around their 10% and 90% points. Its count includes its share of the bonds, so a formally empty shell has one too.", "Energies are from the Fermi level, and states are counted down to −17 eV. A shell may have gaps between its marks, so its centre is a mean and needn't be a level. Weight in a distant band can pull a mark far out, and the centre too.", "Densities of states are of both spins, and are converged to about 5%, except beside narrow peaks and in dips. Those at the Fermi level are averaged over about 0.1 eV, so beside a steep edge they take in its tail.", "The rest of the states lies in shells that aren't named, such as most elements' outer s, or in no orbital, as between the atoms. Most metals' empty p shells aren't projected on, so their neighbours' counts and shares take in part of that weight.", "The empty d shell of Ba is projected on for the shares, and not for the counts.", "The d shell of Ba is wide enough to take in part of the neighbours' states, so its weight at the Fermi level can be too high.", "These states are calculated without spin–orbit coupling, which would split Ba 5p and Sn 5p."], "values": {"filled_shells": {"Ba 5p": {"electrons_per_atom": 6.0, "centre_eV": -14.23, "lower_mark_eV": -14.4, "upper_mark_eV": -14.0}, "Sn 5s": {"electrons_per_atom": 1.6, "centre_eV": -7.21, "lower_mark_eV": -9.5, "upper_mark_eV": -3.8}, "Sn 5p": {"electrons_per_atom": 3.2, "centre_eV": -2.3, "lower_mark_eV": -6.3, "upper_mark_eV": -0.7}}, "states_at_the_fermi_level_per_eV_per_atom": 0.14, "mean_states_per_eV_per_atom_in_ranges_from_the_fermi_level": {"−1.5 to 0 eV": 0.39, "−0.3 to 0 eV": 0.11, "0 to 0.3 eV": 0.19, "0 to 1.5 eV": 0.39}, "shares_at_the_fermi_level_percent": {"Sn 5p": 61, "Ba 5d": 23, "Sn 5s": 8, "the rest": 8}, "states_at_the_fermi_level_per_eV_per_atom_of_its_element": {"Ba 5d": 0.16, "Sn 5s": 0.021, "Sn 5p": 0.16}}, "structure": {"cell": {"a": 18.7, "b": 6.743, "c": 6.863, "beta": 98.29}, "sites": [["Li", "4g", 0, 0.2178, 0], ["Li", "4i", 0.2123, 0, 0.6266], ["Ba", "2c", 0, 0, 0.5], ["Ba", "4i", 0.3227, 0, 0.1906], ["Sn", "4i", 0.1288, 0, 0.9561], ["Sn", "4i", 0.4842, 0, 0.701], ["Sn", "8j", 0.1495, 0.2687, 0.3017]], "relaxed_in": "r²SCAN", "starting_structure": "a calculated one from the Materials Project"}, "ground_state": {"method": "r²SCAN", "program": "our DFT code", "energy_above_hull_meV_per_atom": 0, "magnetic_order": "none"}, "notes_on_the_results": {"notes": ["Within 1.5 eV of the Fermi level the density of states, per eV and atom and averaged over about 0.1 eV, is highest (0.63) at the upper end of that range. Within 1.5 eV of the Fermi level it is lowest (0.097) at −0.10 eV."]}, "run_times": {"this_property": ["Our DFT code, r²SCAN single point with density of states, 2 runs (15 atoms, 6×6×6 k-mesh, 1,210-point k-mesh for the density of states): 96 s to 1.8 min each on 16 vCPUs (AMD EPYC).", "Of these, the runs added for the analysis of the shells (methods run: r²SCAN) used 28 vCPU-minutes.", "Of these, the runs added for the analysis of the Fermi level (methods run: r²SCAN) used 26 vCPU-minutes.", "A calculation may also rest on runs that weren't added for it."]}}